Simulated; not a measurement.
{"material": "amorphous SiO₂/largely crystalline HfO₂ with an oxide layer of 75% Ge and 25% Dy", "family": "dipole layers between amorphous silica and largely crystalline hafnia", "design": {"dopant": "Dy", "codopant": "Ge", "share": 75}, "added_cations_1e14_per_cm2": {"Dy": 1.81, "Ge": 5.44}, "method": "Learned potentials made this structure. NEP89 quenched the two films, and PET-MAD relaxed them, and then, with every mass set to 25 u, melted the middle of the stack at 5000 K, held it at 3200 K for 4.5 ps, cooled it to 1400 K in 9 ps and then to 100 K, and relaxed it. r²SCAN in our DFT code at 500 eV (PAW, Γ point, dipole correction) then relaxed it for up to 12 steps, towards 0.12 eV/Å. Atoms tagged 0 stayed where the potentials put them, and those tagged 2 moved as one body. The undoped stacks' and crystalline oxides' values were calculated beforehand in our DFT code, with the same PAW files. A threshold shift is the vacuum step of a blank, which is the same stack with a layer of HfO₂, less this stack's. The learned potential is poor for open 4f shells, so it melted Y in place of Dy, and only the DFT relaxation tells the two apart. There Dy is trivalent, with its 4f electrons held in the core, so their levels are left out of the gap.", "check_against_measurements": "This method missed its check: for six elements, differences between mean shifts were 0.32 V off, where 0.25 was allowed and predicting no change gives 0.44. That supports a large change's direction, and not its size. The other quantities are unchecked. Measured with Dy alone, in other stacks: about −0.25 V from a 1 nm cap, of which an unknown share reached the interface (Van Elshocht et al., Journal of Vacuum Science and Technology B 27, 209, 2009). No measured shift was compared for Ge.", "limits": "There is no silicon channel, gate metal or fixed charge, and the layer was put at the interface by hand. The potentials have no explicit long-range electrostatics. PET-MAD's energies favour large dipoles more than r²SCAN's do, so it probably exaggerates differences between layers. The slab's free faces can set its gap. The melt's height is fixed by an assumed volume for each oxide, which the added thickness mostly repeats.", "note": "This is one small glass. Its step scatters from glass to glass by 0.6 to 1.2 V, depending on the layer, so only the mean of many is a prediction. A state's shares are as our DFT code divides it among the atoms, and another division would give other shares.", "caution": "Some of these results are doubtful; see the notes after them.", "zero_of_the_shifts": "The blank only adds HfO₂ to HfO₂, which should shift nothing, yet its vacuum step lies 0.26 ± 0.05 V from that of the stack with no layer, for an unknown cause. So the zero of these shifts is unsure by about that much, and those from the blank were mostly more negative than the measured ones. This layer's mean shift is negative from the blank and positive from the stack with no layer, so the calculation doesn't show which way it moves a threshold.", "threshold_shift_of_all_cells_V": {"mean": -0.14, "standard_error": 0.072, "cells": 127, "mean_from_the_stack_with_no_layer": 0.128}, "r2SCAN": {"vacuum_step_hafnia_less_silica_eV": -1.567, "slab_gap_eV": 4.116, "highest_filled_state_shares": {"O": 0.95, "Si": 0.04, "Hf": 0.0, "Ge": 0.01, "Dy": 0.0}, "lowest_empty_state_shares": {"O": 0.5, "Si": 0.01, "Hf": 0.38, "Ge": 0.1, "Dy": 0.01}, "threshold_shift_V": 0.047, "largest_force_left_eV_per_angstrom": 0.066, "dopants": {"Dy": {"effective_coordination_number": 4.48, "oxygen_bond_angstrom": 2.222, "share_of_its_oxygens_on_Si": 0.3, "share_of_its_oxygens_on_Hf": 0.6}, "Ge": {"effective_coordination_number": 4.3, "oxygen_bond_angstrom": 1.793, "share_of_its_oxygens_on_Si": 0.29, "share_of_its_oxygens_on_Hf": 0.58}}, "Si_O_Si_bridges": 43, "oxygens_on_one_Si": 10, "O_O_bonds": 0}, "structure_from_the_learned_potentials": {"cell_angstrom": [10.5, 10.5, 29.0], "elements": "O Si O Si O O O Si O O Si Si O O Si Si O Si O Si O O O O O O Si O O Si Si O Si O O O O O O O O O Si O Si Si Si Si O O O O O O O O Si Si O O O O Si Si O O Si O O O O Si O O Hf O Hf O O O O O O O Hf Hf O Hf O O O O O O O O O O O Hf O Hf O O O Hf Hf O Hf O Hf O O O O Hf O O O O O Hf Hf Hf O Hf O Hf O O O O O Hf Hf O Hf Hf Hf O Hf O Hf O O Ge O Dy Ge O O O Ge O O Ge O O Ge O O O O Ge O Dy O", "tags": "10011010111001110001011000111001110010000001100101111000100010110011111012112111111111122212211122222221211122212221212122211111222121122221112211111111111111111111111", "positions_angstrom": [[1.055, 1.102, 10.196], [8.084, 5.656, 6.552], [2.458, 1.23, 7.748], [2.272, 0.869, 13.702], [4.149, 6.118, 9.867], [4.621, 7.228, 5.457], [2.006, 3.284, 9.832], [8.967, 0.831, 7.136], [4.068, 7.215, 12.168], [7.009, 1.799, 12.039], [3.448, 3.564, 12.674], [7.81, 8.662, 6.753], [7.625, 8.585, 8.386], [8.496, 6.25, 10.718], [3.186, 6.267, 11.167], [6.686, 9.276, 9.527], [8.011, 5.58, 8.18], [2.859, 3.557, 5.719], [8.404, 7.239, 6.225], [5.593, 7.76, 12.135], [5.014, 1.647, 7.194], [10.214, 8.466, 13.464], [8.345, 4.589, 12.966], [6.356, 9.006, 6.121], [0.539, 3.223, 7.916], [4.599, 8.04, 7.92], [6.124, 2.882, 11.101], [9.749, 4.157, 9.881], [6.002, 8.333, 10.665], [5.016, 5.669, 5.871], [3.93, 6.607, 8.346], [7.584, 10.319, 10.391], [1.235, 7.378, 9.186], [2.869, 4.856, 11.87], [9.648, 1.973, 6.187], [4.716, 5.544, 7.449], [1.053, 0.114, 12.955], [10.43, 6.488, 8.904], [6.643, 5.344, 5.787], [5.637, 10.237, 8.71], [2.336, 6.854, 8.104], [2.965, 3.714, 7.33], [6.07, 1.26, 8.342], [6.804, 4.324, 10.929], [4.838, 9.612, 14.565], [10.417, 3.417, 6.398], [4.815, 8.59, 6.391], [10.254, 9.777, 12.54], [9.85, 0.458, 8.43], [10.109, 9.584, 10.945], [8.836, 0.173, 12.781], [2.723, 2.117, 12.784], [1.838, 7.042, 10.686], [3.967, 4.629, 5.124], [7.546, 1.38, 7.694], [0.984, 8.976, 8.996], [8.241, 0.879, 11.378], [3.644, 0.997, 6.606], [3.87, 9.921, 6.176], [9.304, 4.615, 6.167], [4.824, 3.129, 11.966], [1.226, 3.705, 5.415], [9.181, 5.562, 9.376], [7.604, 5.436, 11.79], [8.76, 9.914, 6.348], [3.258, 1.998, 5.359], [0.278, 10.32, 9.604], [5.681, 8.872, 13.343], [5.931, 2.212, 9.654], [6.621, 6.536, 12.545], [1.728, 1.44, 15.102], [2.073, 2.758, 8.282], [9.244, 1.922, 10.793], [3.193, 9.182, 22.054], [10.413, 7.417, 15.094], [5.412, 10.244, 20.234], [1.441, 8.068, 22.34], [10.15, 7.956, 18.117], [1.775, 0.286, 19.699], [4.94, 2.491, 20.264], [0.265, 5.497, 19.296], [10.398, 5.622, 14.354], [4.405, 0.871, 18.183], [3.192, 8.903, 17.82], [3.121, 1.87, 19.544], [3.567, 5.882, 19.852], [5.308, 5.172, 19.672], [10.191, 0.155, 23.443], [8.44, 4.253, 23.869], [4.939, 4.252, 23.876], [1.28, 2.049, 17.909], [8.443, 1.447, 23.818], [1.443, 9.507, 23.866], [8.532, 7.641, 20.208], [4.289, 5.989, 16.054], [6.815, 2.65, 18.066], [10.19, 9.182, 22.053], [8.44, 9.504, 23.868], [4.94, 6.695, 23.819], [3.192, 5.402, 23.445], [10.188, 1.405, 21.858], [3.193, 0.152, 23.445], [1.438, 6.696, 23.812], [2.99, 3.994, 19.106], [1.437, 1.448, 23.815], [10.236, 1.613, 19.721], [1.267, 9.317, 18.501], [1.189, 7.984, 20.163], [6.691, 0.153, 23.445], [3.193, 3.933, 22.054], [8.439, 2.817, 22.343], [1.739, 4.528, 16.357], [6.687, 3.934, 22.055], [3.193, 1.406, 21.863], [4.941, 9.503, 23.872], [1.211, 4.147, 18.239], [6.686, 6.656, 21.863], [7.669, 5.086, 16.672], [6.688, 9.184, 22.053], [1.28, 2.807, 20.274], [10.19, 6.655, 21.858], [8.44, 8.068, 22.342], [6.689, 5.402, 23.447], [0.173, 1.576, 16.254], [4.85, 7.693, 20.071], [8.774, 9.569, 17.356], [6.443, 7.647, 17.998], [5.147, 9.298, 18.613], [1.444, 4.254, 23.868], [3.192, 6.656, 21.861], [4.944, 1.446, 23.821], [8.388, 2.216, 20.211], [8.442, 6.694, 23.812], [5.552, 1.858, 16.638], [6.744, 6.516, 19.734], [10.192, 3.931, 22.053], [4.941, 8.066, 22.344], [1.442, 2.817, 22.341], [10.192, 5.402, 23.442], [9.698, 2.799, 14.692], [6.51, 1.356, 19.758], [6.938, 10.349, 18.084], [4.94, 2.815, 22.345], [6.689, 1.408, 21.861], [9.701, 10.367, 19.003], [8.039, 3.973, 17.962], [5.785, 0.281, 15.205], [7.759, 1.609, 14.349], [9.962, 4.13, 13.531], [4.664, 8.439, 15.737], [8.001, 5.028, 19.341], [3.676, 4.154, 14.151], [3.408, 4.429, 15.83], [6.51, 2.876, 15.316], [1.772, 7.606, 15.742], [10.173, 7.067, 19.754], [8.591, 8.022, 15.89], [0.378, 10.06, 16.762], [0.328, 2.846, 10.542], [9.648, 3.126, 17.891], [2.804, 6.465, 18.138], [8.766, 0.683, 16.101], [4.051, 3.079, 16.682], [3.251, 7.43, 16.655], [0.464, 3.507, 12.248], [6.642, 6.762, 16.02], [3.473, 10.282, 13.992]]}, "structure_after_r2SCAN": {"cell_angstrom": [10.5, 10.5, 29.0], "elements": "O Si O Si O O O Si O O Si Si O O Si Si O Si O Si O O O O O O Si O O Si Si O Si O O O O O O O O O Si O Si Si Si Si O O O O O O O O Si Si O O O O Si Si O O Si O O O O Si O O Hf O Hf O O O O O O O Hf Hf O Hf O O O O O O O O O O O Hf O Hf O O O Hf Hf O Hf O Hf O O O O Hf O O O O O Hf Hf Hf O Hf O Hf O O O O O Hf Hf O Hf Hf Hf O Hf O Hf O O Ge O Dy Ge O O O Ge O O Ge O O Ge O O O O Ge O Dy O", "tags": "10011010111001110001011000111001110010000001100101111000100010110011111012112111111111122212211122222221211122212221212122211111222121122221112211111111111111111111111", "positions_angstrom": [[1.021, 1.1, 10.2], [8.084, 5.656, 6.552], [2.458, 1.23, 7.748], [2.224, 0.842, 13.413], [4.146, 6.13, 9.867], [4.621, 7.228, 5.457], [2.003, 3.279, 9.831], [8.967, 0.831, 7.136], [4.077, 7.26, 12.15], [6.955, 1.874, 11.938], [3.296, 3.496, 12.475], [7.81, 8.662, 6.753], [7.625, 8.585, 8.386], [8.488, 6.259, 10.713], [3.179, 6.319, 11.156], [6.686, 9.278, 9.506], [8.011, 5.58, 8.18], [2.859, 3.557, 5.719], [8.404, 7.239, 6.225], [5.606, 7.786, 12.072], [5.014, 1.647, 7.194], [9.998, 8.451, 13.374], [8.274, 4.529, 12.877], [6.356, 9.006, 6.121], [0.539, 3.223, 7.916], [4.599, 8.04, 7.92], [6.054, 2.948, 11.022], [9.732, 4.162, 9.849], [6.022, 8.278, 10.59], [5.016, 5.669, 5.871], [3.93, 6.607, 8.346], [7.536, 10.355, 10.364], [1.232, 7.384, 9.177], [2.831, 4.923, 11.856], [9.648, 1.973, 6.187], [4.716, 5.544, 7.449], [0.933, 0.046, 12.878], [10.43, 6.488, 8.904], [6.643, 5.344, 5.787], [5.637, 10.237, 8.71], [2.336, 6.854, 8.104], [2.965, 3.714, 7.33], [6.07, 1.26, 8.342], [6.699, 4.408, 10.874], [4.834, 9.773, 14.3], [10.417, 3.417, 6.398], [4.815, 8.59, 6.391], [10.104, 9.757, 12.474], [9.85, 0.458, 8.43], [10.006, 9.574, 10.877], [8.75, 0.233, 12.726], [2.582, 2.035, 12.394], [1.836, 7.092, 10.68], [3.967, 4.629, 5.124], [7.546, 1.38, 7.694], [0.984, 8.976, 8.996], [8.192, 0.934, 11.32], [3.644, 0.997, 6.606], [3.87, 9.921, 6.176], [9.304, 4.615, 6.167], [4.723, 3.135, 11.839], [1.226, 3.705, 5.415], [9.176, 5.574, 9.371], [7.556, 5.456, 11.751], [8.76, 9.914, 6.348], [3.258, 1.998, 5.359], [0.264, 10.314, 9.595], [5.744, 8.973, 13.183], [5.905, 2.268, 9.586], [6.616, 6.566, 12.561], [1.799, 1.444, 14.843], [2.073, 2.758, 8.282], [9.224, 1.96, 10.766], [2.983, 9.262, 21.604], [10.257, 7.535, 15.082], [4.975, 10.398, 19.841], [1.231, 8.148, 21.889], [10.004, 7.901, 17.561], [1.654, 0.301, 19.272], [4.738, 2.604, 19.826], [0.114, 5.571, 18.848], [10.209, 5.733, 14.299], [4.299, 1.012, 17.717], [3.013, 9.073, 17.406], [2.961, 1.876, 19.14], [3.395, 5.92, 19.41], [5.134, 5.222, 19.252], [9.982, 0.235, 22.992], [8.23, 4.333, 23.418], [4.729, 4.332, 23.425], [1.129, 2.03, 17.463], [8.233, 1.527, 23.367], [1.233, 9.587, 23.416], [8.354, 7.746, 19.71], [4.112, 6.177, 15.404], [6.661, 2.701, 17.662], [9.98, 9.263, 21.603], [8.23, 9.585, 23.418], [4.731, 6.775, 23.368], [2.982, 5.482, 22.994], [9.978, 1.485, 21.407], [2.983, 0.232, 22.995], [1.228, 6.776, 23.361], [2.719, 4.1, 18.79], [1.227, 1.528, 23.364], [10.014, 1.627, 19.293], [1.087, 9.367, 18.064], [0.971, 8.049, 19.687], [6.481, 0.233, 22.994], [2.984, 4.013, 21.603], [8.229, 2.897, 21.892], [1.54, 4.671, 16.059], [6.477, 4.014, 21.604], [2.983, 1.486, 21.412], [4.732, 9.584, 23.421], [0.964, 4.12, 17.878], [6.476, 6.736, 21.412], [7.606, 5.16, 16.429], [6.479, 9.264, 21.602], [1.055, 2.81, 19.821], [9.981, 6.735, 21.408], [8.23, 8.148, 21.892], [6.48, 5.482, 22.996], [0.125, 1.469, 15.842], [4.704, 7.786, 19.694], [8.51, 9.618, 16.988], [6.195, 7.628, 17.582], [4.929, 9.335, 18.249], [1.234, 4.334, 23.418], [2.982, 6.736, 21.41], [4.734, 1.526, 23.37], [8.168, 2.211, 19.777], [8.232, 6.774, 23.362], [5.275, 2.195, 16.243], [6.555, 6.566, 19.306], [9.982, 4.011, 21.603], [4.731, 8.146, 21.893], [1.233, 2.897, 21.89], [9.982, 5.482, 22.991], [9.666, 2.84, 14.529], [6.261, 1.396, 19.329], [6.796, 10.296, 17.919], [4.73, 2.896, 21.895], [6.48, 1.488, 21.41], [9.639, 10.348, 18.542], [7.896, 4.02, 17.711], [5.672, 0.522, 14.91], [7.643, 1.833, 14.169], [9.928, 4.234, 13.447], [4.629, 8.643, 15.497], [7.844, 5.048, 19.105], [3.432, 3.792, 14.045], [3.202, 4.642, 15.529], [6.284, 3.16, 14.921], [1.702, 7.713, 15.353], [9.971, 7.115, 19.274], [8.276, 8.124, 15.587], [0.191, 9.938, 16.225], [0.311, 2.859, 10.519], [9.481, 3.151, 17.66], [2.936, 6.601, 17.657], [8.586, 0.769, 15.86], [3.976, 3.553, 16.618], [3.203, 7.616, 16.2], [0.466, 3.608, 12.196], [6.519, 6.745, 15.61], [3.463, 10.292, 13.619]]}, "notes_on_the_results": {"known_limit": "Where our DFT code holds a lanthanide's 4f shell in the core, it uses pslibrary's PAW files with an added f projector. That projector was set by agreement with VASP, so a repeat in VASP isn't wholly independent. "}, "run_times": ["melt and quench of 2 cells with the learned potential PET-MAD, 64 runs (167 atoms): 2,056 to 4,812 s each on 4 vCPUs (AMD EPYC, Intel Xeon).", "r²SCAN relaxation in our DFT code, 127 runs (167 atoms): 103 to 2,742 s each on 16 vCPUs (AMD EPYC, Intel Xeon).", "HSE06 single point in our DFT code, 4 runs (167 atoms): 572 to 2,752 s each on 16 vCPUs (AMD EPYC, Intel Xeon)."]}